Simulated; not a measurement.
{"molecule": "W(C6H6)(CO)3", "what": "The cross section and rate for the ionisation of (benzene)tricarbonyltungsten by electrons, with its polarisability, in the gas", "formula": "C9H6O3W", "ligands": {"C6H6": "benzene", "CO": "carbonyl"}, "about": "Each species is calculated as one molecule in vacuum, in its lowest form found. Molecules are chosen to fill series, and some have never been made.", "series": ["The ions of M(C6H6)(CO)3, in the gas", "The ions of W(CO)3L (L neutral), in the gas", "The ions of W(C6H6)(CO)ₙ, in the gas"], "method": {"structure": "The lowest form found of the neutral, a singlet, from starts that the learned potential OrbMol-v2 proposed. It was relaxed in ωB97X-D3(BJ), in PySCF.", "cross_section": "The binary-encounter-Bethe (BEB) model of Kim and Rudd (Phys. Rev. A 50, 3954), a formula with no fitted constant, on the binding and kinetic energies of Hartree–Fock orbitals from PySCF 2.15.1. Those are in def2-TZVP. The level with the largest share (100%) of the orbital that ωB97X-D3(BJ)'s ion lacks is moved to ωB97M-V's vertical ionisation energy, as is any that lies above that, and the others keep Hartree–Fock's energies, which are often too deep. The rates depend strongly on those levels, so they're rougher than the peak. It's the total over all the ions that a collision gives, but leaves out excitation followed by autoionisation. Orbitals of like energies are listed together. Atoms beyond Ne have that basis uncontracted, and SBKJC core potentials, after Huo and Kim (Chem. Phys. Lett. 319, 576). Ionisation from those cores is left out.", "on_G₀W₀'s_levels": "The same sum, on ωB97X-D3(BJ)'s orbitals in that basis, with their binding energies from PySCF's G₀W₀ (density-fitted, by analytic continuation), and with no level moved. Each estimates a band of the photoelectron spectrum, without spin–orbit coupling, though beyond about 20 eV a real band often breaks up into satellites. Levels that DFT puts deeper than 40 eV only keep DFT's energies, and are marked so. A level's make-up is Löwdin's, in the free atoms' orbitals.", "dipole_and_polarisability": "ωB97M-V without its VV10 term, in PySCF, with all electrons in x2c-TZVPPall and diffuse functions. The polarisability is the electronic part alone, from the dipole in small static fields."}, "checks_against_measurements": ["On 1 measured peak cross section of a transition metal's compound, BEB on Hartree–Fock's levels is off by 0.30 Å² (2.0%), but that is too few to judge. BEB on G₀W₀'s levels is off by 9.7%.", "The rates, and the cross sections away from the peak, aren't checked.", "On 23 measured first photoelectron bands of transition metals' compounds (mostly closed shells), G₀W₀ is off by a mean of 0.25 eV (2.6%) and at most 0.7 eV, which passes the limit of 5% that was set beforehand. Their deeper levels aren't checked.", "On 16 measured polarisabilities (of hydrides, halides, three metallocenes and OsO4), ωB97M-V is off by a mean of 0.31 Å³ (3.6%), which passes the limit of 6% that was set beforehand, as do its trends. It had no case like this one, so this counts as unchecked."], "vertical_ionisation_energy_eV": {"ωB97M-V": 7.19, "PBE0-D3(BJ)": 7.43, "r²SCAN-D4": 7.51, "B2GP-PLYP-D3(BJ)": 7.55}, "Hartree–Fock_orbitals_[binding_eV,kinetic_eV,electrons]": [[7.6, 37.2, 4], [7.9, 40.5, 2, "moved to the ionisation energy"], [11.9, 30.0, 4], [14.7, 33.6, 2], [14.8, 37.1, 4], [16.0, 52.9, 6], [16.5, 49.6, 10], [17.7, 33.0, 4], [18.0, 42.8, 4], [18.8, 34.7, 2], [20.7, 26.3, 2], [20.8, 68.4, 4], [21.4, 59.4, 2], [23.8, 38.7, 4], [29.1, 41.7, 4], [32.8, 38.8, 2], [39.8, 76.9, 6], [52.4, 48.7, 6], [92.3, 36.3, 2], [307.8, 436.0, 18], [560.8, 794.4, 6]], "BEB_cross_section_Å²": {"8 eV": 0.402, "10 eV": 1.86, "12 eV": 3.17, "15 eV": 5.26, "20 eV": 9.63, "30 eV": 17.2, "50 eV": 23.9, "70 eV": 25.7, "100 eV": 25.4, "200 eV": 20.7, "500 eV": 12.4, "1000 eV": 7.59}, "its_peak": {"eV": 79, "Å²": 25.8}, "BEB_rate_coefficient_for_Maxwellian_electrons_m³_per_s": {"kT = 2 eV": {"value": 1.9e-15, "with_the_methods'_highest_and_lowest_ionisation_energies": [1.7e-15, 1.9e-15]}, "kT = 3 eV": {"value": 9.4e-15, "with_the_methods'_highest_and_lowest_ionisation_energies": [8.9e-15, 9.4e-15]}, "kT = 5 eV": {"value": 4.3e-14, "with_the_methods'_highest_and_lowest_ionisation_energies": [4.2e-14, 4.3e-14]}, "kT = 10 eV": {"value": 1.9e-13, "with_the_methods'_highest_and_lowest_ionisation_energies": [1.8e-13, 1.9e-13]}}, "on_G₀W₀'s_levels": {"G₀W₀_levels_[binding_eV,kinetic_eV,electrons,make-up]": [[7.3, 41.2, 6, "57% W 5d, 23% C 2p"], [11.2, 32.3, 4, "86% C 2p"], [13.3, 38.2, 6, "68% C 2p"], [13.8, 52.0, 4, "32% O 2p, 25% C 2p"], [14.4, 53.5, 6, "62% O 2p, 30% C 2p"], [14.7, 49.4, 6, "58% O 2p, 35% C 2p"], [15.3, 47.3, 2, "40% C 2p, 35% O 2p"], [15.8, 34.1, 4, "64% C 2p, 22% H 1s"], [15.8, 39.5, 2, "94% C 2p"], [16.9, 35.7, 2, "41% H 1s, 35% C 2p"], [17.7, 67.8, 4, "49% O 2p, 21% C 2s"], [18.1, 51.3, 2, "26% C 2p, 25% O 2p"], [18.5, 31.2, 2, "50% C 2p, 22% H 1s"], [20.7, 39.5, 4, "49% C 2p, 32% C 2s"], [24.7, 42.6, 4, "59% C 2s, 26% C 2p"], [27.5, 39.3, 2, "66% C 2s"], [33.3, 78.1, 6, "57% O 2s"], [47.4, 49.0, 6, "96% W 5p", "DFT's"], [83.0, 37.0, 2, "93% W 5s", "DFT's"], [281.5, 435.4, 18, "99% C 1s", "DFT's"], [524.3, 793.7, 6, "100% O 1s", "DFT's"]], "BEB_cross_section_Å²": {"8 eV": 0.5, "10 eV": 1.95, "12 eV": 3.37, "15 eV": 5.99, "20 eV": 12.0, "30 eV": 20.8, "50 eV": 28.2, "70 eV": 29.9, "100 eV": 29.3, "200 eV": 23.6, "500 eV": 14.1, "1000 eV": 8.58}, "its_peak": {"eV": 76, "Å²": 30.0}, "BEB_rate_coefficient_for_Maxwellian_electrons_m³_per_s": {"kT = 2 eV": 2.1e-15, "kT = 3 eV": 1.1e-14, "kT = 5 eV": 5.1e-14, "kT = 10 eV": 2.2e-13}, "agreement": "Its first level, at 7.26 eV, is within 1% of ωB97M-V's vertical ionisation energy without its spin–orbit shift. Its peak is 16% above that on Hartree–Fock's levels, and its rate at kT = 3 eV is 13% above theirs."}, "in_ωB97M-V": {"dipole_moment_D": 5.78, "mean_polarisability_Å³": 23.0}, "atoms_in_ωB97X-D3(BJ)_Å": "W 0.000 0.000 0.000; C -1.021 1.730 -1.168; C -1.339 0.522 -1.826; C -1.972 -0.541 -1.104; C -2.277 -0.381 0.265; C -1.955 0.845 0.932; C -1.330 1.892 0.221; H -0.524 2.534 -1.713; H -1.087 0.391 -2.879; H -2.202 -1.481 -1.609; H -2.742 -1.197 0.819; H -2.175 0.961 1.994; H -1.067 2.819 0.733; C 1.056 -1.328 -1.051; O 1.627 -2.096 -1.692; C 1.677 1.050 0.263; O 2.617 1.701 0.404; C 0.448 -1.029 1.651; O 0.656 -1.619 2.618", "run_times": ["ωB97X-D3(BJ) relaxations of a neutral species, with its vibrations, and its single points in four functionals and with spin–orbit coupling, and its ions at that structure, its Hartree–Fock orbitals and its dipole in small fields, in PySCF (19 atoms): 2,031 s on 16 vCPUs (AMD EPYC).", "ωB97X-D3(BJ) single points of a neutral and its cation, with the neutral's Hartree–Fock orbitals and G0W0 levels, in PySCF (19 atoms): 346 s on 16 vCPUs (AMD EPYC)."]}